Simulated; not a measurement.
{"formula": "CuAgAl", "space_group": "C2/m", "property": "plasma frequency and Fermi velocity", "method": {"name": "r²SCAN", "program": "The DFT code and BoltzTraP2 26.3.1", "known_error": "In our tests on 28 metals, its plasma frequencies missed the measured ones by 13% in the median and were mostly too high, most of all in the magnets Fe and FeSn, at 1.7 and 2.6 times the measured."}, "notes": ["BoltzTraP2 interpolated the bands from 1677 irreducible k-points. The sums over the Fermi surface are at 300 K, without spin–orbit coupling. The plasma frequency is Drude's, unscreened. All electrons are taken to have one mean free path λ, which isn't calculated. Correlations that make electrons heavier are left out."], "values": {"plasma_frequency_eV": 7.39, "rms_fermi_velocity_1e5_m_per_s": 11.2, "resistivity_times_mean_free_path_1e-16_ohm_m2": 10.5, "lowest_plasma_frequency_eV": 7.07, "highest_plasma_frequency_eV": 7.83, "resistivity_times_mean_free_path_along_best_axis_1e-16_ohm_m2": 9.7, "resistivity_times_mean_free_path_along_worst_axis_1e-16_ohm_m2": 11.2}, "structure": {"cell": {"a": 10.002, "b": 3.065, "c": 5.972, "beta": 108.42}, "sites": [["Cu", "4i", 0.0087, 0, 0.2862], ["Ag", "4i", 0.3475, 0, 0.9227], ["Al", "4i", 0.34, 0, 0.4043]], "relaxed_in": "r²SCAN", "starting_structure": "a calculated one from the Alexandria database"}, "ground_state": {"method": "r²SCAN", "program": "dft", "energy_above_hull_meV_per_atom": 84, "magnetic_order": "none"}, "notes_on_the_results": {"notes": ["The plasma frequency is 7.83 eV at 25° from the normal to the ab plane, 7.25 along [10−1] and 7.07 along b, with a root mean square of 7.39. On their own k-mesh, these sums have 0.24 states per eV and atom at the Fermi level.", "The resistivity times λ is 9.70 × 10⁻¹⁶ Ω m² at 24° from the normal to the ab plane, 10.7 along [10−1] and 11.2 along b, with a harmonic mean of 10.5."]}, "run_times": {"this_property": ["r²SCAN single point with band energies (6 atoms, 525 k-points, bands at 239 k-points): 29 s on 4 vCPUs (Intel Xeon).", "r²SCAN single point with band energies, 5 runs (6 atoms, 525 k-points): from 9 s (bands at 636 k-points) to 20 s (bands at 838 k-points) on 16 vCPUs (Intel Xeon), summing to 68 s.", "BoltzTraP2, band interpolation and Boltzmann transport, 3 runs (6 atoms, 3 bands): from 10 s (239 irreducible k-points) to 21 s (1,677 irreducible k-points) on 4 vCPUs (AMD EPYC), summing to 43 s.", "Together these used 23 vCPU-minutes."]}}